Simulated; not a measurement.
{"material": "Fe₃Si on 6H-SiC(0001)", "family": "contacts to silicon carbide", "design": {"semiconductor": "6H-SiC", "face": "(0001)", "contact": "Fe3Si"}, "name": "Fe₃Si on 6H-SiC(0001)", "semiconductor": "6H-SiC", "semiconductor_face": "(0001)", "contact": "Fe3Si", "contact_structure": "D0₃", "contact_space_group": "Fm-3m", "spin": "parallel moments", "terminating_element": null, "segregated_element": null, "method": "Periodic cells of alternating semiconductor and contact, each with two interfaces and its own orientation of the contact, which takes the strain. The learned potential PET-MAD chose each cell's endings and arrangement. Our DFT code then relaxed all but the semiconductor's middle in r²SCAN (PAW, 480 eV). A barrier joins r²SCAN's Fermi level to the bulk's HSE06 band edges through the electrostatic potential in that middle, with spin–orbit coupling in the valence edge. It is the named face's, and the interface energy is the mean of that face's and the opposite one's. The interface energy is against the bulk semiconductor and the strained contact, whose strain energy is the learned potential's, at the chemical potentials given, which are in the middle of any range that is left free, and against the pure element for any added atoms. That with no reservoir has each cell at the potentials that favour it least, of those that the two crystals allow. A relaxation has settled once its forces are under 0.12 eV/Å and the next step promises under 0.03 eV, or once they are under 0.35 eV/Å and two steps have gained under 0.03 eV.", "check_against_measurements": {"summary": "This method failed its comparison with measurements on such contacts. Against 8 published barriers of cleanly laid or reacted contacts on bare 6H-SiC, it was 0.39 eV off (root mean square), and 0.18 eV too high on average. Seven more, on oxygen-covered 3C-SiC, were 0.71 eV too low. Over all 15, the difference between two contacts was 0.51 eV off, which is worse than the 0.41 eV of predicting none, and had the right sign in only 12 of 23 pairs that differ by 0.2 eV or more. Most compounds, and interface energies, are unchecked. The calculated gaps are 0.11 to 0.14 eV under the measured ones in Hara's thesis (Kyoto University). So these values are this method's, and aren't known to be a real contact's.", "properties": {}}, "notes": ["with one cell, the barrier is that of the arrangement found, and another search could give a different one", "on this polar face the barrier is rough, as the potential's slope in the semiconductor's middle is followed in a straight line to the face", "every interface is clean and at 0 K; the search lets the outer 3 to 4 Å of each crystal mix, which for a reactive metal can take up most or all of the contact, as that may be only 11 Å thick", "the search is short and can miss the lowest arrangement, and the barriers have no image lowering or band bending", "the k-mesh is shifted to leave out the zone's centre, so states at a band's very edge aren't sampled; a negative barrier means that the Fermi level lies in the band, and its size is rough", "VASP supplied the band edges' small steps from the k-mesh to the true extrema, and the spin–orbit shift", "the learned potential has no spin; in r²SCAN the moments were set parallel and no other order was tried, though the real crystal may be antiferromagnetic or nonmagnetic", "the search could add or remove outer atoms, so the element that meets the contact needn't be the one that usually ends this face"], "caution": "Some of these results are doubtful; see the notes after them.", "electron_barrier_eV": 0.88, "hole_barrier_eV": 2.03, "hse06_band_gap_eV": 2.91, "interface_energy_J_per_m2": 2.44, "interface_energy_with_no_reservoir_J_per_m2": 2.83, "values_are": "means over the cells", "cells_without_a_result": 0, "barrier_standard_error_eV": 0.27, "barrier_standard_error_is": "from the 0.27 eV by which such a contact's cells usually scatter", "chemical_potentials_against_the_elements_eV": {"Si": -0.36, "C": -0.36, "Fe": -0.15}, "cells": [{"contact_face": "(111)", "contact_strains_percent": [2.4, 2.4], "area_angstrom2": 57.4, "formula": "C56Fe48Si80", "electron_barrier_eV": 0.88, "hole_barrier_eV": 2.03, "interface_energy_J_per_m2": 2.44, "rough_electron_barrier_at_the_opposite_face_eV": 0.87, "k_mesh": [4, 4, 1], "largest_force_eV_per_angstrom": 0.492, "relaxation_settled": false, "thickest_mixed_layer_angstrom": 0.8, "contact_atoms": 64, "contact_atoms_over_3.6_angstrom_from_the_semiconductors": 37, "structure_from_the_learned_potential": {"lattice_angstrom": [[-1.538, 7.993, 0.0], [-6.153, -5.329, 0.0], [-0.332, 0.779, 34.292]], "species": ["Fe", "Fe", "Fe", "Fe", "Fe", "Fe", "Fe", "Fe", "Si", "Si", "Si", "Si", "Fe", "Fe", "Fe", "Fe", "Fe", "Fe", "Fe", "Fe", "Si", "Si", "Si", "Si", "Si", "Si", "Si", "C", "C", "C", "C", "C", "C", "C", "Si", "Si", "Si", "Si", "Si", "Si", "Si", "C", "C", "C", "C", "C", "C", "C", "Si", "Si", "Si", "Si", "Si", "Si", "Si", "C", "C", "C", "C", "C", "C", "C", "Si", "Si", "Si", "Si", "Si", "Si", "Si", "C", "C", "C", "C", "C", "C", "C", "Si", "Si", "Si", "Si", "Si", "Si", "Si", "C", "C", "C", "C", "C", "C", "C", "Si", "Si", "Si", "Si", "Si", "Si", "Si", "C", "C", "C", "C", "C", "C", "C", "Si", "Si", "Si", "Si", "Si", "Si", "Si", "C", "C", "C", "C", "C", "C", "C", "Si", "Si", "Si", "Si", "Si", "Si", "Si", "C", "C", "C", "C", "C", "C", "C", "Si", "Si", "Si", "Si", "Si", "Si", "Si", "Fe", "Fe", "Fe", "Fe", "Si", "Si", "Si", "Si", "Si", "Fe", "Fe", "Fe", "Fe", "Fe", "Fe", "Fe", "Fe", "Fe", "Fe", "Fe", "Fe", "Si", "Si", "Si", "Si", "Fe", "Fe", "Fe", "Fe", "Fe", "Fe", "Fe", "Fe", "Fe", "Fe", "Fe", "Fe", "Si", "Si", "Si", "Si", "Fe", "Fe", "Fe", "Fe"], "cartesian_positions_angstrom": [[-3.708, 0.628, -13.803], [-6.665, -2.202, -13.696], [-1.408, 7.163, -13.523], [-4.423, 4.568, -13.438], [-5.352, 2.391, -13.491], [-4.373, -1.445, -13.162], [-1.475, 0.957, -13.203], [-1.878, 4.706, -13.151], [-3.266, 2.595, -12.509], [-5.764, 0.392, -12.565], [-5.233, -3.697, -12.464], [-1.954, -1.477, -12.422], [-3.117, 0.218, -11.263], [-1.434, 2.392, -11.256], [-5.946, -1.412, -11.252], [-0.432, 0.238, -11.201], [-1.37, 6.061, -11.168], [-3.142, 4.43, -11.077], [-5.249, 2.9, -11.115], [-3.786, -2.459, -11.05], [-1.74, -1.185, -9.91], [-3.257, 2.037, -9.889], [-5.805, -3.406, -9.879], [-1.408, 4.34, -9.725], [-4.458, -0.798, -9.723], [-6.452, 1.879, -9.659], [-4.618, 4.262, -9.492], [-1.574, -0.936, -7.95], [-3.1, 1.817, -7.939], [-6.1, -3.529, -7.933], [-1.511, 4.43, -7.858], [-4.604, -0.863, -7.857], [-6.184, 1.769, -7.831], [-4.618, 4.416, -7.701], [-1.528, 2.65, -7.289], [-0.042, 0.011, -7.284], [-3.061, 0.023, -7.285], [-6.152, -0.005, -7.217], [-3.054, 5.323, -7.212], [-4.62, -2.645, -7.192], [-4.623, 2.63, -7.177], [-4.622, -2.655, -5.322], [-6.153, -0.001, -5.338], [-3.069, 0.005, -5.375], [-4.618, 2.648, -5.313], [-0.015, 0.006, -5.374], [-1.541, 2.656, -5.376], [-3.065, 5.331, -5.334], [-6.162, -3.552, -4.719], [-1.534, 4.431, -4.716], [-4.609, -0.878, -4.713], [-6.167, 1.776, -4.712], [-1.539, -0.884, -4.719], [-3.07, 1.769, -4.715], [-4.613, 4.441, -4.71], [-6.153, -3.553, -2.831], [-1.538, 4.441, -2.831], [-4.615, -0.888, -2.831], [-6.153, 1.776, -2.831], [-1.538, -0.888, -2.831], [-3.077, 1.776, -2.831], [-4.615, 4.441, -2.831], [-1.538, 0.888, -2.204], [-3.077, 3.553, -2.204], [-6.153, -1.776, -2.204], [-1.538, 6.217, -2.204], [-3.077, -1.776, -2.204], [-4.615, 0.888, -2.204], [-6.153, 3.553, -2.204], [-1.538, 0.888, -0.317], [-3.077, 3.553, -0.317], [-6.153, -1.776, -0.317], [-1.538, 6.217, -0.317], [-3.077, -1.776, -0.317], [-4.615, 0.888, -0.317], [-6.153, 3.553, -0.317], [-4.615, -2.664, 0.314], [-6.153, 0.0, 0.314], [-3.077, 0.0, 0.314], [-4.615, 2.664, 0.314], [0.0, 0.0, 0.314], [-1.538, 2.664, 0.314], [-3.077, 5.329, 0.314], [-4.615, -2.664, 2.206], [-6.153, 0.0, 2.206], [-3.077, 0.0, 2.206], [-4.615, 2.664, 2.206], [0.0, 0.0, 2.206], [-1.538, 2.664, 2.206], [-3.077, 5.329, 2.206], [-1.538, 0.888, 2.831], [-3.077, 3.553, 2.831], [-6.153, -1.776, 2.831], [-1.538, 6.217, 2.831], [-3.077, -1.776, 2.831], [-4.615, 0.888, 2.831], [-6.153, 3.553, 2.831], [-1.541, 0.889, 4.724], [-3.076, 3.557, 4.722], [-6.159, -1.77, 4.717], [-1.536, 6.216, 4.725], [-3.081, -1.781, 4.717], [-4.608, 0.89, 4.72], [-6.152, 3.553, 4.727], [-6.156, -3.542, 5.34], [-1.542, 4.44, 5.358], [-4.618, -0.89, 5.337], [-6.143, 1.772, 5.346], [-1.544, -0.896, 5.335], [-3.076, 1.788, 5.351], [-4.613, 4.44, 5.353], [-6.153, -3.536, 7.225], [-1.55, -0.899, 7.219], [-4.619, -0.895, 7.221], [-6.139, 1.767, 7.243], [-4.61, 4.441, 7.255], [-1.545, 4.434, 7.264], [-3.075, 1.801, 7.251], [-7.697, 2.673, 7.786], [-3.09, 0.015, 7.816], [-4.607, -2.664, 7.873], [-6.151, -0.026, 7.868], [-3.078, 5.324, 7.903], [-4.616, 2.68, 7.9], [-1.526, 2.662, 7.917], [-7.7, 2.664, 9.63], [-3.091, 0.041, 9.682], [-4.593, -2.66, 9.759], [-6.134, -0.055, 9.775], [-1.516, 2.675, 9.806], [-3.082, 5.304, 9.804], [-4.607, 2.69, 9.82], [-6.215, 1.738, 10.235], [-1.551, -0.818, 10.244], [-4.528, -0.901, 10.43], [-3.078, 1.763, 10.406], [-6.039, -3.638, 10.438], [-1.505, 4.444, 10.505], [-4.66, 4.503, 10.559], [-1.469, 2.37, 11.904], [-2.972, 5.771, 11.916], [-5.162, 2.566, 11.96], [-3.537, -1.048, 12.614], [-5.244, 0.403, 12.612], [-7.307, 1.531, 12.695], [-5.556, -2.069, 12.898], [-1.634, 0.231, 12.736], [-3.115, 3.578, 12.803], [-5.602, -4.235, 12.804], [-4.952, 4.758, 13.216], [-1.105, 4.623, 13.367], [-3.508, 1.432, 13.577], [-5.687, 2.636, 14.247], [-2.99, 6.129, 14.238], [-1.208, 2.011, 14.307], [-4.916, -0.572, 14.63], [-5.12, -3.225, 14.987], [-6.751, 0.97, 15.003], [-3.198, 3.602, 15.061], [-2.425, -0.134, 15.004], [-4.108, 1.428, 15.806], [-0.882, 3.9, 15.745], [-3.048, -2.593, 15.8], [-0.201, 0.193, 15.805], [-4.72, -1.045, 16.713], [-1.837, 1.818, 16.622], [-5.448, 3.237, 16.517], [-2.379, 5.712, 16.628], [-5.603, -3.14, 17.241], [-2.45, -0.527, 17.206], [-6.216, 0.779, 17.117], [-3.231, 3.59, 17.356], [-3.998, 1.222, 18.104], [-0.887, 3.996, 18.119], [-3.237, -2.666, 18.22], [-0.163, -0.025, 18.115], [-4.774, -0.929, 18.941], [-1.672, 1.741, 18.852], [-5.505, 3.016, 18.67], [-2.482, 5.801, 18.902], [-5.535, -3.158, 19.547], [-2.475, -0.453, 19.581], [-6.318, 0.872, 19.472], [-3.212, 3.559, 19.55]]}, "structure_relaxed_in_r2scan": {"lattice_angstrom": [[-1.538, 7.993, 0.0], [-6.153, -5.329, 0.0], [-0.425, 0.888, 35.171]], "species": ["Fe", "Fe", "Fe", "Fe", "Fe", "Fe", "Fe", "Fe", "Si", "Si", "Si", "Si", "Fe", "Fe", "Fe", "Fe", "Fe", "Fe", "Fe", "Fe", "Si", "Si", "Si", "Si", "Si", "Si", "Si", "C", "C", "C", "C", "C", "C", "C", "Si", "Si", "Si", "Si", "Si", "Si", "Si", "C", "C", "C", "C", "C", "C", "C", "Si", "Si", "Si", "Si", "Si", "Si", "Si", "C", "C", "C", "C", "C", "C", "C", "Si", "Si", "Si", "Si", "Si", "Si", "Si", "C", "C", "C", "C", "C", "C", "C", "Si", "Si", "Si", "Si", "Si", "Si", "Si", "C", "C", "C", "C", "C", "C", "C", "Si", "Si", "Si", "Si", "Si", "Si", "Si", "C", "C", "C", "C", "C", "C", "C", "Si", "Si", "Si", "Si", "Si", "Si", "Si", "C", "C", "C", "C", "C", "C", "C", "Si", "Si", "Si", "Si", "Si", "Si", "Si", "C", "C", "C", "C", "C", "C", "C", "Si", "Si", "Si", "Si", "Si", "Si", "Si", "Fe", "Fe", "Fe", "Fe", "Si", "Si", "Si", "Si", "Si", "Fe", "Fe", "Fe", "Fe", "Fe", "Fe", "Fe", "Fe", "Fe", "Fe", "Fe", "Fe", "Si", "Si", "Si", "Si", "Fe", "Fe", "Fe", "Fe", "Fe", "Fe", "Fe", "Fe", "Fe", "Fe", "Fe", "Fe", "Si", "Si", "Si", "Si", "Fe", "Fe", "Fe", "Fe"], "cartesian_positions_angstrom": [[-3.572, 0.568, -14.271], [-6.604, -2.15, -14.144], [-1.4, 7.146, -13.98], [-4.351, 4.657, -13.692], [-5.254, 2.473, -13.746], [-4.346, -1.521, -13.308], [-1.352, 1.001, -13.364], [-1.942, 4.813, -13.277], [-3.116, 2.565, -12.754], [-5.659, 0.378, -12.761], [-5.241, -3.65, -12.585], [-1.878, -1.335, -12.544], [-3.158, 0.327, -11.364], [-1.431, 2.41, -11.203], [-5.865, -1.347, -11.256], [-0.481, 0.214, -11.228], [-1.231, 6.014, -11.251], [-3.133, 4.394, -11.162], [-5.231, 2.833, -11.4], [-3.662, -2.329, -11.132], [-1.747, -1.254, -9.912], [-3.305, 2.01, -9.83], [-5.73, -3.44, -9.823], [-1.384, 4.326, -9.726], [-4.428, -0.702, -9.703], [-6.406, 1.94, -9.706], [-4.738, 4.202, -9.569], [-1.569, -0.936, -7.954], [-3.117, 1.821, -7.901], [-6.112, -3.504, -7.9], [-1.506, 4.424, -7.863], [-4.588, -0.864, -7.846], [-6.191, 1.778, -7.851], [-4.621, 4.409, -7.757], [-1.537, 2.656, -7.268], [-0.035, 0.023, -7.289], [-3.056, 0.024, -7.269], [-6.145, 0.001, -7.235], [-3.06, 5.312, -7.241], [-4.611, -2.649, -7.19], [-4.64, 2.644, -7.172], [-4.61, -2.65, -5.31], [-6.147, 0.007, -5.341], [-3.057, 0.001, -5.358], [-4.622, 2.644, -5.301], [-0.019, 0.012, -5.371], [-1.541, 2.667, -5.353], [-3.074, 5.325, -5.345], [-6.158, -3.546, -4.724], [-1.533, 4.445, -4.724], [-4.606, -0.874, -4.718], [-6.175, 1.779, -4.717], [-1.531, -0.89, -4.722], [-3.068, 1.769, -4.717], [-4.614, 4.436, -4.713], [-6.153, -3.553, -2.831], [-1.538, 4.441, -2.831], [-4.615, -0.888, -2.831], [-6.153, 1.776, -2.831], [-1.538, -0.888, -2.831], [-3.077, 1.776, -2.831], [-4.615, 4.441, -2.831], [-1.538, 0.888, -2.204], [-3.077, 3.553, -2.204], [-6.153, -1.776, -2.204], [-1.538, 6.217, -2.204], [-3.077, -1.776, -2.204], [-4.615, 0.888, -2.204], [-6.153, 3.553, -2.204], [-1.538, 0.888, -0.317], [-3.077, 3.553, -0.317], [-6.153, -1.776, -0.317], [-1.538, 6.217, -0.317], [-3.077, -1.776, -0.317], [-4.615, 0.888, -0.317], [-6.153, 3.553, -0.317], [-4.615, -2.664, 0.314], [-6.153, 0.0, 0.314], [-3.077, 0.0, 0.314], [-4.615, 2.664, 0.314], [0.0, 0.0, 0.314], [-1.538, 2.664, 0.314], [-3.077, 5.329, 0.314], [-4.615, -2.664, 2.206], [-6.153, 0.0, 2.206], [-3.077, 0.0, 2.206], [-4.615, 2.664, 2.206], [0.0, 0.0, 2.206], [-1.538, 2.664, 2.206], [-3.077, 5.329, 2.206], [-1.538, 0.888, 2.831], [-3.077, 3.553, 2.831], [-6.153, -1.776, 2.831], [-1.538, 6.217, 2.831], [-3.077, -1.776, 2.831], [-4.615, 0.888, 2.831], [-6.153, 3.553, 2.831], [-1.548, 0.887, 4.715], [-3.067, 3.57, 4.72], [-6.148, -1.793, 4.712], [-1.545, 6.232, 4.723], [-3.096, -1.774, 4.718], [-4.604, 0.888, 4.716], [-6.155, 3.538, 4.723], [-6.159, -3.562, 5.332], [-1.521, 4.448, 5.332], [-4.63, -0.885, 5.347], [-6.142, 1.763, 5.352], [-1.555, -0.891, 5.333], [-3.077, 1.794, 5.336], [-4.618, 4.438, 5.338], [-6.168, -3.542, 7.211], [-1.547, -0.924, 7.216], [-4.604, -0.896, 7.23], [-6.153, 1.787, 7.247], [-4.608, 4.433, 7.237], [-1.537, 4.441, 7.225], [-3.075, 1.802, 7.229], [-7.714, 2.672, 7.821], [-3.074, 0.019, 7.826], [-4.612, -2.678, 7.853], [-6.148, -0.014, 7.858], [-3.071, 5.302, 7.904], [-4.611, 2.675, 7.91], [-1.536, 2.671, 7.892], [-7.692, 2.673, 9.674], [-3.088, 0.025, 9.693], [-4.595, -2.672, 9.726], [-6.141, -0.044, 9.753], [-1.505, 2.648, 9.778], [-3.059, 5.32, 9.819], [-4.618, 2.676, 9.853], [-6.23, 1.727, 10.309], [-1.549, -0.808, 10.312], [-4.574, -0.914, 10.393], [-3.052, 1.755, 10.402], [-6.065, -3.604, 10.395], [-1.495, 4.41, 10.453], [-4.642, 4.514, 10.54], [-1.438, 2.41, 11.909], [-2.979, 5.734, 11.998], [-5.091, 2.566, 12.033], [-3.452, -1.056, 12.497], [-5.192, 0.353, 12.717], [-7.19, 1.485, 12.797], [-5.56, -2.103, 12.815], [-1.524, 0.164, 12.827], [-3.115, 3.584, 12.918], [-5.556, -4.289, 12.982], [-5.018, 4.899, 13.544], [-1.043, 4.613, 13.413], [-3.384, 1.351, 13.627], [-5.298, 2.726, 14.463], [-2.81, 5.81, 14.461], [-1.326, 2.176, 14.418], [-4.75, -0.876, 14.738], [-5.284, -3.125, 15.349], [-6.465, 0.81, 15.231], [-3.169, 3.587, 15.292], [-2.474, -0.268, 15.233], [-4.059, 1.28, 16.145], [-0.816, 4.035, 16.209], [-3.131, -2.562, 16.258], [-0.151, 0.039, 16.182], [-4.679, -0.891, 17.079], [-1.629, 1.84, 16.83], [-5.538, 3.126, 16.776], [-2.416, 5.87, 16.874], [-5.513, -3.106, 17.823], [-2.367, -0.394, 17.814], [-6.261, 0.927, 17.761], [-3.182, 3.636, 17.722], [-3.932, 1.398, 18.504], [-0.879, 4.03, 18.613], [-3.198, -2.606, 18.809], [-0.079, 0.019, 18.722], [-4.753, -0.762, 19.449], [-1.702, 1.838, 19.32], [-5.438, 3.104, 19.124], [-2.384, 5.821, 19.348], [-5.492, -3.083, 20.228], [-2.454, -0.399, 20.265], [-6.326, 0.996, 20.146], [-3.236, 3.714, 20.152]]}}], "notes_on_the_results": {"notes": ["the relaxation of cell 1 stopped before it had settled, so those values aren't a fully relaxed interface's", "the search could add or remove atoms at the chemical potentials given, as if from a reservoir, and the interface energy includes what that gained; had the two crystals been their only source, with pure elements left over, the same cells would give 2.83 J/m², or less if those elements reacted in turn"]}, "run_times": ["structure search with the learned potential PET-MAD (184 atoms): 1,144 s on 16 vCPUs (AMD EPYC).", "r²SCAN relaxation in our DFT code (184 atoms): 4,635 s on 16 vCPUs (AMD EPYC).", "r²SCAN single point in our DFT code (184 atoms): 7,330 s on 16 vCPUs (AMD EPYC)."]}